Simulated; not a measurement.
{"formula": "Pa4H15", "space_group": "I-43d", "property": "relaxed structure and formation energy", "method": {"name": "r²SCAN", "program": "dft", "known_error": "On compounds of Pa to Cm in our tests, with or without rVV10, it missed over 50 measured formation enthalpies by 0.07 to 0.08 eV per atom and 147 volumes by 2.2% on average. Its competing phases and elements may have used any of our builds. Put on one zero, their energies agreed within 0.13 meV per atom in nine of ten, but about one magnetic run in fifty ended in another state."}, "notes": ["A learned potential took the relaxation's first steps, and DFT finished it. No distortion of lower symmetry was looked for, except any that an order of spins or orbitals brings, so the crystal may be unstable against one.", "The values with spin–orbit coupling rest on a further run, with no atom moved and the spins started along c. All the others leave it out. With Pa to Cm we haven't tested the coupling's effect on the formation energy against measurement, and it can differ much between functionals and between programs.", "The hull is built from a list of measured and predicted phases of these elements, in the same method. Most of those were relaxed by a learned potential and then loosely by DFT, which in a few left the potential's cell as it was.", "In our tests the cohesive energies of Th to Cm missed by up to 1 eV per atom.", "The formation energy leaves out zero-point energy, which matters with so much hydrogen.", "A label such as H1 counts that element's sites, in the structure's order.", "The formation energy is relative to tetragonal Pa and H₂ molecules.", "Our list of phases has no other structure of this formula, so none was compared.", "Few compounds of Pa have been made, so a missing competing phase is likelier than usual.", "A partly filled 5f shell has several states in r²SCAN, and a calculation can end in one that is up to 0.1 eV per atom above the lowest, with another gap and another ranking of the magnetic orders. In our tests, r²SCAN's volumes for metals with moments on uranium, plutonium or americium ran from 6% too small to 15% too large.", "Protactinium has no stable isotope, so this crystal is radioactive.", "r²SCAN can give a metal moments that are too large, or that the real one lacks, and can choose the wrong order."], "caution": "Some of these results are doubtful; see the notes after them.", "structure": {"cell": {"a": 8.83}, "sites": [["Pa", "16c", 0.2101, 0.2101, 0.2101], ["H", "12a", 0.375, 0, 0.25], ["H", "48e", 0.0272, 0.3737, 0.1576]], "relaxed_in": "r²SCAN", "before_relaxation": {"source": "a guess, made by putting other elements into another crystal's structure, and relaxing or resizing it with learned potentials", "space_group": "I-43d", "cell": {"a": 8.832}, "sites": [["Pa", "16c", 0.2084, 0.2084, 0.2084], ["H", "12a", 0.375, 0, 0.25], ["H", "48e", 0.0281, 0.3748, 0.1559]]}}, "values": {"formation_energy_eV_per_atom": -0.402, "energy_above_hull_meV_per_atom": 0, "cohesive_energy_eV_per_atom": 3.59, "band_gap_eV": 0.0, "states_at_fermi_level_per_eV_per_atom": 0.27, "unenhanced_sommerfeld_coefficient_mJ_per_K2_per_mol_of_atoms": 0.65, "density_g_per_cm3": 9.06, "volume_Å3_per_atom": 9.06, "magnetic_order": "ferromagnetic", "kind_of_order_is_decided_in_this_method": true, "net_moment_μB_per_formula_unit": 5.0, "formation_energy_with_spin_orbit_eV_per_atom": -0.41, "band_gap_with_spin_orbit_eV": 0.0, "states_at_fermi_level_with_spin_orbit_per_eV_per_atom": 0.31, "dimensions_of_bonding": 3, "is_polar": false, "nearest_neighbours_Å": {"H–H": 2.14, "Pa–H": 2.22}, "neighbours": {"Pa": "12 H at 2.22 to 2.38 Å [distorted PaH₁₂ anticuboctahedron]", "H1": "4 H at 2.22 Å and 4 Pa at 2.38 Å", "H2": "2 H at 2.14 Å and 3 Pa (1 at 2.22, 1 at 2.27 and 1 at 2.28 Å)"}, "shortest_distances_of_other_pairs_Å": {"Pa–Pa": 3.78}, "lowest_mixture_of_other_formulas": [{"formula": "PaH3", "space_group": "Pm-3n", "share_of_atoms": 0.842, "formation_energy_eV_per_atom": -0.413, "structure_is_from": "the Materials Project"}, {"formula": "H2", "share_of_atoms": 0.158}], "energy_above_that_mixture_meV_per_atom": -54}, "notes_on_the_results": {"notes": ["The states at the Fermi level are averaged over about 0.1 eV. Its bands overlap so little that this average may be what gives it most of them, so they and the Sommerfeld coefficient are only rough.", "Through its 12 H, Pa shares faces with 5 Pa, and edges with 6 Pa.", "The relaxed crystal is itself among the listed phases, one built by analogy with a form of Th₄H₁₅.", "The moments on protactinium are the spins alone, without the orbital moment, which opposes the spin and is usually as large or larger. The real moments on protactinium, and their order, may be quite different, and in many such metals they vanish.", "It has no gap, as the valence and conduction bands overlap, by at least 0.04 eV. DFT can miss strong correlation in the 5f bands of protactinium, so the real states at the Fermi level may be quite different.", "With spin–orbit coupling it has no gap, as the valence and conduction bands, of both spins together, touch. Without it there is none, as they overlap by at least 0.04 eV."]}, "run_times": {"relaxation_and_ground_state": ["The learned potential PET-MAD, first guess at the structure, which DFT may not use (38 atoms): 19 s on 4 vCPUs (AMD EPYC).", "r²SCAN single point, 2 runs (38 atoms): 17 s (5×5×5 k-mesh, light settings) and 28 s (3×3×3 k-mesh, spin-polarised) on 4 vCPUs (Intel Xeon).", "r²SCAN single point, 9 runs (spin-polarised): from 12 s (38 atoms, 5×5×5 k-mesh, light settings) to 1.9 min (76 atoms, 128 k-points) on 16 vCPUs, summing to 5.7 min.", "r²SCAN relaxation, 2 runs (spin-polarised): 42 s (38 atoms, 5×5×5 k-mesh, 6 steps) and 86 s (76 atoms, 54 k-points, 5 steps) on 16 vCPUs (Intel Xeon).", "r²SCAN single point with band energies, 4 runs (38 atoms, 7×7×7 k-mesh, spin-polarised): from 47 s (bands at 34 k-points) to 79 s (bands at 109 k-points) on 16 vCPUs (Intel Xeon), summing to 3.8 min.", "r²SCAN single point with density of states (38 atoms, 4×4×4 k-mesh, 8×8×8 k-mesh for the density of states, spin-polarised): 29 s on 16 vCPUs (Intel Xeon).", "r²SCAN+SOC single point with density of states (38 atoms, 4×4×4 k-mesh, 8×8×8 k-mesh for the density of states): 10 min on 16 vCPUs (Intel Xeon).", "r²SCAN+SOC single point with band energies (38 atoms, 4×4×4 k-mesh, bands at 17 k-points): 65 s on 16 vCPUs (Intel Xeon).", "Together these used 6.4 vCPU-hours."]}}